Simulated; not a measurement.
{"formula": "Ti4SiBi2", "space_group": "I4/mcm", "property": "relaxed structure and formation energy", "method": {"name": "r²SCAN", "program": "dft", "known_error": "On compounds other than oxides and halides in our tests, it missed measured formation enthalpies by 0.06 eV per atom and volumes by 1.6% on average. Its competing phases and elements may have used any of our builds. Put on one zero, their energies agreed within 0.13 meV per atom in nine of ten, but about one magnetic run in fifty ended in another state."}, "notes": ["A learned potential took the relaxation's first steps, and DFT finished it. No distortion of lower symmetry was looked for, except any that an order of spins or orbitals brings, so the crystal may be unstable against one.", "The hull is built from a list of measured and predicted phases of these elements, in the same method. Most of those were relaxed by a learned potential and then loosely by DFT, which in a few left the potential's cell as it was.", "In our tests the cohesive energies of 22 transition metals missed by 0.4 eV per atom on average, and a compound carries its elements' errors in proportion.", "Without spin–orbit coupling, which lowers free atoms of Tl, Pb, Bi and Po, the cohesive energy is too high.", "The states at the Fermi level are averaged over about 0.1 eV.", "The formation energy is relative to ω-Ti (lower in r²SCAN than its usual form), diamond Si and rhombohedral Bi.", "Our list of phases has no other structure of this formula, so none was compared."], "caution": "Some of these results are doubtful; see the notes after them.", "structure": {"cell": {"a": 10.535, "c": 4.922}, "sites": [["Ti", "16k", 0.083, 0.1986, 0], ["Si", "4a", 0, 0, 0.25], ["Bi", "8h", 0.1405, 0.6405, 0]], "relaxed_in": "r²SCAN", "before_relaxation": {"source": "a guess, made by putting other elements into another crystal's structure, and relaxing or resizing it with learned potentials", "space_group": "I4/mcm", "cell": {"a": 10.499, "c": 4.907}, "sites": [["Ti", "16k", 0.0822, 0.1997, 0], ["Si", "4a", 0, 0, 0.25], ["Bi", "8h", 0.141, 0.641, 0]]}}, "values": {"formation_energy_eV_per_atom": -0.508, "energy_above_hull_meV_per_atom": 0, "cohesive_energy_eV_per_atom": 4.5, "band_gap_eV": 0.0, "states_at_fermi_level_per_eV_per_atom": 0.94, "unenhanced_sommerfeld_coefficient_mJ_per_K2_per_mol_of_atoms": 2.21, "density_g_per_cm3": 7.75, "volume_Å3_per_atom": 19.51, "magnetic_order": "antiferromagnetic", "kind_of_order_is_decided_in_this_method": false, "net_moment_μB_per_formula_unit": 0.0, "formation_energy_with_spin_orbit_eV_per_atom": -0.485, "band_gap_with_spin_orbit_eV": 0.0, "states_at_fermi_level_with_spin_orbit_per_eV_per_atom": 0.9, "dimensions_of_bonding": 3, "is_polar": false, "nearest_neighbours_Å": {"Si–Si": 2.46, "Ti–Si": 2.58, "Ti–Bi": 2.9}, "neighbours": {"Ti": "2 Si at 2.58 Å (57° apart), 4 Bi (1 at 2.90, 1 at 2.98 and 2 at 3.05 Å) and 7 Ti at 3.00 to 3.25 Å", "Si": "2 Si at 2.46 Å and 8 Ti at 2.58 Å", "Bi": "8 Ti (2 at 2.90, 2 at 2.98 and 4 at 3.05 Å)"}, "shortest_distances_of_other_pairs_Å": {"Bi–Bi": 3.85}, "lowest_mixture_of_other_formulas": [{"formula": "Ti5Bi4", "space_group": "I4/m", "share_of_atoms": 0.494, "formation_energy_eV_per_atom": -0.259, "structure_is_from": "Alexandria"}, {"formula": "Ti5Si3", "space_group": "P6_3/mcm", "share_of_atoms": 0.381, "formation_energy_eV_per_atom": -0.802, "structure_is_from": "the Materials Project"}, {"formula": "Ti8Bi9", "space_group": "P4/nmm", "share_of_atoms": 0.124, "formation_energy_eV_per_atom": -0.227, "structure_is_from": "the Materials Project"}], "energy_above_that_mixture_meV_per_atom": -46}, "notes_on_the_results": {"notes": ["The values with spin–orbit coupling rest on a further run, with no atom moved and the spins started along c. All the others leave it out. In our tests on four compounds of Pb, formation energies lay 0.12 eV per atom below measured enthalpies on average without the coupling, and 0.03 below with it. The coupling's change in the states at the Fermi level is only rough, above all near a band's edge, since its tetrahedra aren't corrected for the bands' curvature.", "The relaxed crystal is itself among the listed phases, one built by analogy with a form of Ti₄CrBi₂.", "The magnetic order is undecided, since the lowest states are too close to rank with confidence. DFT often gives a metal weak moments that the real one lacks, so this one's may not be real."]}, "run_times": {"relaxation_and_ground_state": ["The learned potential PET-MAD, first guess at the structure, which DFT may not use (14 atoms): 13 s on 4 vCPUs (Intel Xeon).", "r²SCAN single point, 3 runs (14 atoms): from 12 s (45 k-points, spin-polarised) to 22 s (160 k-points, spin-polarised, light settings) on 4 vCPUs (AMD EPYC), summing to 46 s.", "r²SCAN single point, 32 runs (spin-polarised): from 9 s (28 atoms, 80 k-points, light settings) to 65 s (14 atoms, 160 k-points, light settings) on 16 vCPUs, summing to 14 min.", "r²SCAN relaxation, 2 runs (spin-polarised, 5 steps): 18 s (14 atoms, 160 k-points) and 22 s (28 atoms, 72 k-points) on 16 vCPUs (AMD EPYC).", "r²SCAN single point (14 atoms, 160 k-points, spin-polarised, light settings): 58 s on 16 vCPUs (AMD EPYC).", "r²SCAN single point with band energies (28 atoms, 160 k-points, bands at 72 k-points, spin-polarised): 59 s on 16 vCPUs (AMD EPYC).", "r²SCAN single point with density of states (28 atoms, 32 k-points, 256-point k-mesh for the density of states, spin-polarised): 22 s on 16 vCPUs (AMD EPYC).", "r²SCAN+SOC single point with density of states (28 atoms, 32 k-points, 256-point k-mesh for the density of states): 84 s on 16 vCPUs (AMD EPYC).", "Together these used 4.9 vCPU-hours."]}}